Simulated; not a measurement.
{"formula": "Hf2ZrFe", "space_group": "Cmcm", "property": "Bader charges", "method": {"name": "r²SCAN, with Bader's analysis of the density", "program": "our DFT code", "known_error": "In our tests on over 100 crystals, our DFT code's and VASP's mean charges of an element differed by 0.01 e in the median, and by about 0.3 e at most, in perchlorates, where our DFT code's match a calculation with all the electrons."}, "notes": ["A Bader charge is not an oxidation state: in a salt it's usually smaller, and in an alloy it also counts how the atoms share the space.", "Our own script averages the atoms' charges, and gives any maximum of the density on a bond between two like atoms of a non-metal or metalloid to those atoms.", "Electrons between the atoms, as in an electride, count as an atom's unless the density has a maximum there.", "The values leave out spin–orbit coupling.", "The remaining notes are on the crystal's structure and ground state.", "r²SCAN puts the magnetic metals Cr, Fe and Co too low in energy beside many of their compounds, so one that has been made can seem unstable, most of all where that element is among its competing phases.", "r²SCAN can give a metal moments that are too large, or that the real one lacks, and can choose the wrong order."], "caution": "The crystal's structure or ground state is in some doubt; see the notes after the results.", "values": {"mean_charges_e": {"Hf": 0.6, "Zr": 0.81, "Fe": -2.0}, "mean_basin_volumes_Å3": {"Hf": 19.5, "Zr": 18.5, "Fe": 21.2}}, "structure": {"cell": {"a": 3.307, "b": 11.078, "c": 8.589}, "sites": [["Hf", "8f", 0, 0.1385, 0.06], ["Zr", "4c", 0, 0.4362, 0.25], ["Fe", "4c", 0, 0.7433, 0.25]], "relaxed_in": "r²SCAN", "starting_structure": "a calculated one from the Alexandria database"}, "ground_state": {"method": "r²SCAN", "program": "our DFT code", "energy_above_hull_meV_per_atom": 92, "magnetic_order": "antiferromagnetic", "kind_of_order_is_decided_in_this_method": false}, "notes_on_the_results": {"notes": ["The remaining notes are on the crystal's structure and ground state.", "The magnetic order is undecided, since the lowest states are too close to rank with confidence."]}, "run_times": {"this_property": ["Our DFT code, r²SCAN single point with Bader charges (16 atoms, 324 k-points, spin-polarised): 2.9 min on 16 vCPUs (AMD EPYC)."]}}